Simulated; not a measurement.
{"step": "N2O* → NO* + N*", "covered_by": "tmm*, 3 in the cell, or 2.9 a nm²", "abbreviations": {"tmm": "trimethylenemethane, C4H6"}, "face": "Ru(0001)", "about": "Part of a network of reactions for the thermal atomic layer deposition of Ru on itself. The slab was cut from the crystal at rev-vdW-DF2's lattice (a = 2.711, c = 4.276 Å), and is 6.4 Å thick, with its lowest 50% of atoms held. In rev-vdW-DF2's tests of this slab with Cl, CO and an adatom, a finer k-mesh than the energies' moved an energy of adsorption by up to 0.01 eV (0.5%), a wider cell (where the site was the same) by 0.01 eV (0.6%), and more held layers by 0.07 eV (3.3%), where the percentages are of those energies' mean size.", "method": "Plane-wave PAW DFT in our DFT code. rev-vdW-DF2 made the structures and vibrations, from starts that learned potentials proposed, and r²SCAN+rVV10, optB88-vdW and RPBE are single points on those structures. optB88-vdW is close kin to rev-vdW-DF2, so their agreement shows little. RPBE has no dispersion, so it binds large fragments too weakly, to the slab and to each other. A star marks what is adsorbed. Energies are electronic, with no zero-point energy unless they say so. PET-MAD ran with D3 dispersion. The slab is Ru64, with its lowest 32 atoms held, in a cell of 1.02 nm² by 22.5 Å, with a dipole correction. Its k-mesh is 2×2 shifted for structures and 3×3 shifted for energies, which are extrapolated from a Gaussian smearing of 0.2 eV. Each energy had a search for lower electronic states. rev-vdW-DF2's also tested for a magnet, and the other methods have spin only where it found one. In a bond or a structure the slab's atoms are marked (s) and the layer's (l), and z is from the slab's highest atom under the layer alone. Atoms count as bonded within 1.22 times the sum of their covalent radii plus 0.1 Å, and hollows of different stacking aren't told apart. Wavenumbers are with the slab held still, so by the reduced mass the stretch of a bond to one of its atoms is too low, by up to about half where that atom is much the lighter. The layer is held still too, so the stretch of a heavy atom's bond to one of its light atoms can be several times too low. The layer's copies are spectators, and whatever the equation names is added to them. Every structure has that same count, which stay whole on the slab but are arranged anew, and its energy is taken against the layer alone, as its own search arranged it, which needn't be the lowest way. What is added can squeeze the spectators into the rest of a small cell, which can cost more than on a wide face at this coverage. Only a metal atom that is added, bare or in a complex, may bond to spectators, and not if one of its ligands is their like. Any other bond to one counts as another species, and so as another step. Whether such a layer would form, or last at a process's temperature, isn't tested here. Each reactant and product is at its lowest found, in a cell of its own with the whole layer. But N2O* was sought by landing the free molecule, so a lower form may lie behind a barrier. A path may pass through such a form, and the values still count from the given one.", "the_layer_alone_in_rev-vdW-DF2": {"copies_by_their_bonds": {"C to 1 Ru (×3)": 2, "C to 1 Ru (×4)": 1}}, "search": "The learned potential PET-MAD began 18 scans and 40 guesses with the bonds half made, tried tops in 64 further arrangements of the spectators, and refined the lowest. DFT tried 3 of its lowest paths, and a lower one may exist. Moves between sites, of the spectators too, are taken to be faster than the step.", "known_errors": ["Against 15 barriers of small molecules on Ru, Rh, Ir and NiAl, derived from measurements (three are those of functionals that match molecular beams, one of them RPBE), the mean absolute error was 0.41 eV (46% of the mean size) in rev-vdW-DF2, 0.50 (55%) in r²SCAN+rVV10, 0.35 (39%) in optB88-vdW and 0.16 (18%) in RPBE. On average rev-vdW-DF2 put the 7 from the gas 0.56 eV (77%) too low, the 5 splittings on the surface 0.29 eV (31%) too low and the 3 recombinations 0.28 eV (22%) too high. In rev-vdW-DF2, 29 differences between them of over 0.2 eV (0.87 on average) were 58% off, and 86% had the right sign. So rev-vdW-DF2 missed our pass mark (0.2 eV and 25%, with differences under 50% off and 85% right in sign). RPBE met it. Trends between faces are barely tested. No measured case had a halogen, a precursor or a large ligand, or was on Mo or a silicide.", "That check is of clean faces. Among spectators only two values were checked, water's binding among O on Ru and CO's barrier to burning among O on Rh (with 0.44 of a layer, against the measured 0.5), and the mean absolute error was 0.18 eV (20% of the mean size) in rev-vdW-DF2, 0.33 (37%) in r²SCAN+rVV10, 0.18 (21%) in optB88-vdW and 0.27 (30%) in RPBE. These are too few for a pass.", "A lower arrangement may exist. A fragment that is no step's reactant has seldom had such a start.", "Of 161 random states and tops on covered faces, a search twice as long from another seed found one lower by over 0.1 eV for 29 (18%), by 1.12 eV at most, and only a higher one for 25. It found one for 1 of the 2 that had none.", "In 14 random cases with no spin in the narrower cells, VASP's r²SCAN+rVV10 gave the saddles' heights over their two ends within 0.008 eV of this program's on average (1.0% of their mean size), and 0.04 eV at worst."], "outcome": "The top is a saddle that was converged on DFT's forces, with a negative curvature along its mode. DFT relaxations from its two sides gave the structures before and after it. Those could stop at 0.05 eV/Å, so either may be a shelf and no true minimum.", "top_above_the_reactants_eV": {"covered": {"rev-vdW-DF2": 0.19, "r²SCAN+rVV10": 0.24, "optB88-vdW": 0.19, "RPBE": 0.19, "range": "0.05 eV, 25% of their mean size (0.05 eV without RPBE)"}, "clean": {"rev-vdW-DF2": 0.07, "r²SCAN+rVV10": 0.1, "optB88-vdW": 0.07, "RPBE": 0.05}}, "top_above_the_free_molecule_eV": {"covered": {"rev-vdW-DF2": -0.89, "r²SCAN+rVV10": -1.07, "optB88-vdW": -0.86, "RPBE": 0.68, "range": "1.75 eV, 200% of their mean size (0.21 eV without RPBE)", "signs": "differ, but only by RPBE's"}, "clean": {"rev-vdW-DF2": -1.18, "r²SCAN+rVV10": -1.37, "optB88-vdW": -1.15, "RPBE": -0.15}}, "top_above_the_products_eV": {"covered": {"rev-vdW-DF2": 2.24, "r²SCAN+rVV10": 2.34, "optB88-vdW": 2.19, "RPBE": 2.25, "range": "0.15 eV, 7% of their mean size (0.15 eV without RPBE)"}, "clean": {"rev-vdW-DF2": 2.23, "r²SCAN+rVV10": 2.34, "optB88-vdW": 2.22, "RPBE": 2.25}}, "reaction_energy_eV": {"covered": {"rev-vdW-DF2": -2.04, "r²SCAN+rVV10": -2.1, "optB88-vdW": -2.0, "RPBE": -2.06, "range": "0.10 eV, 5% of their mean size (0.10 eV without RPBE)", "signs": "agree"}, "clean": {"rev-vdW-DF2": -2.16, "r²SCAN+rVV10": -2.24, "optB88-vdW": -2.15, "RPBE": -2.19}}, "rise_of_the_top_from_the_clean_face_eV": {"rev-vdW-DF2": 0.29, "r²SCAN+rVV10": 0.3, "optB88-vdW": 0.29, "RPBE": 0.83, "range": "0.54 eV, 126% of their mean size (0.01 eV without RPBE)", "signs": "agree"}, "entrance": "PET-MAD pressed the molecule through the layer onto the slab and lifted it off in several ways, and DFT relaxed only the highest point of the lowest one or two, with the height of its centre held and springs that keep its bonds from stretching far, which can raise it. A point whose layer then moved by over 0.8 Å is passed over, so the easiest way in may be lower. It lay 2.0 Å from the slab, and at -0.23 eV against the free molecule in rev-vdW-DF2. So no clear barrier over the gas was seen, but the potential may hide one further in.", "rates": {"about": "By transition-state theory, at kT/h over the highest in free energy of the top and the two sides, with no tunnelling, diffusion or count of equivalent paths. Where two fragments meet, a constant is per site, and is to be multiplied by both coverages. The adsorbate's atoms vibrate harmonically on a rigid slab, with imaginary modes and those under 50 cm⁻¹ raised to that, which understates the entropy of what is loosely bound. They leave out the layer's own vibrations and the entropy of its arrangements.", "°C": [200, 300, 400], "forward": {"rev-vdW-DF2_zero_point_change_to_the_top_eV": -0.02, "rev-vdW-DF2_prefactor_over_the_top_at_300_°C_per_s": "6.0e+12", "log10_rate_constant_per_s": {"rev-vdW-DF2": [10.9, 11.3, 11.5], "r²SCAN+rVV10": [10.4, 10.9, 11.2], "optB88-vdW": [11.0, 11.3, 11.6], "RPBE": [10.9, 11.3, 11.5], "range": [0.6, 0.4, 0.4], "range_without_RPBE": [0.6, 0.4, 0.4]}}, "backward": {"rev-vdW-DF2_zero_point_change_to_the_top_eV": -0.04, "rev-vdW-DF2_prefactor_over_the_top_at_300_°C_per_s": "6.7e+12", "log10_rate_constant_per_s": {"rev-vdW-DF2": [-10.6, -6.5, -3.6], "r²SCAN+rVV10": [-11.7, -7.4, -4.4], "optB88-vdW": [-10.1, -6.1, -3.2], "RPBE": [-10.8, -6.6, -3.7], "range": [1.6, 1.3, 1.2], "range_without_RPBE": [1.6, 1.3, 1.2]}}, "from_the_gas": {"about": "Of an ideal gas that is trapped at every collision, and then either leaves or takes this step, on 15 sites a nm². It assumes a free way to where the path begins, which may be a ready hole in the layer, so the real chance may be orders of magnitude lower.", "collisions_per_site_and_s_at_10_Pa": [12000.0, 11000.0, 10000.0], "log10_chance_per_collision_if_the_way_in_is_free": {"rev-vdW-DF2": [0.0, 0.0, 0.0], "r²SCAN+rVV10": [0.0, 0.0, 0.0], "optB88-vdW": [0.0, 0.0, 0.0], "RPBE": [-11.2, -9.9, -9.0], "range": [11.2, 9.9, 9.0], "range_without_RPBE": [0.0, 0.0, 0.0]}}}, "in_rev-vdW-DF2": {"apart": {"N2O*": "N to 3 Ru; N to 1 Ru; O to 1 Ru", "N*": "N to 3 Ru", "NO*": "N to 3 Ru"}, "along_the_path": {"before": {"eV_against_the_top_on_the_structures_mesh": -0.2, "parting_N1–N2_Å": 1.35, "bonded": "N to 3 Ru; N to 1 Ru; O to 1 Ru"}, "top": {"eV_against_the_top_on_the_structures_mesh": 0.0, "parting_N1–N2_Å": 1.72, "bonded": "N to 3 Ru; N to 1 Ru; O to 1 Ru"}, "after": {"eV_against_the_top_on_the_structures_mesh": -1.76, "parting_N1–N2_Å": 2.84, "bonded": "N to 3 Ru (×2)"}}, "at_the_top": {"bonds_to_the_slab_Å": {"N1–Ru(s)": [1.94, 2.02, 2.04], "N2–Ru(s)": [2.07], "O3–Ru(s)": [2.13]}, "own_bonds_Å": {"N1–N2": 1.72, "N2–O3": 1.29}, "bader_charge_e": -1.33, "bader_charges_e": {"N1": -0.74, "N2": -0.0, "O3": -0.59}, "work_function_eV": {"the_layer_alone": 4.04, "with_it": 4.46}, "wavenumbers_cm-1": "312i 220 241 348 416 461 514 603 1062", "to_the_nearest_spectators_Å": ["O3–H(l) 2.18", "N2–H(l) 2.19", "N1–H(l) 2.46"], "structure_Å": "N1 0.00 0.00 1.14; N2 1.01 -1.15 1.93; O3 0.43 -2.30 1.95; Ru(s) -1.35 -0.72 -0.05; Ru(s) 1.48 -0.74 -0.05; Ru(s) 0.11 1.66 0.00; Ru(s) 0.13 -3.03 -0.03; H(l) -0.51 -4.20 2.46; H(l) 3.10 -1.50 2.46; H(l) -1.47 1.46 2.46"}}, "notes": ["In RPBE the reactant lies above the free molecule at this structure, so barriers and rates from that state mean little there."], "doubts": ["Some of these results are doubtful; see the notes after them."], "notes_on_the_results": {"doubts": ["In rev-vdW-DF2 2 of 5 starts of N2O* on the clean face didn't stay as they were. The lowest of those became N2* + O*, 2.79 eV below the given state, which may be short-lived."]}, "run_times": ["a search for a fragment's layers with the learned potential PET-MAD (124 atoms): 1,843 s on 16 vCPUs (AMD EPYC).", "anneals by molecular dynamics, and relaxations with a learned potential, and not DFT (94 atoms): 102 s on one shared H100.", "relaxations with a learned potential, and not DFT (94 atoms): 1 s on one shared H100.", "rev-vdW-DF2 relaxation of a slab in our DFT code, 4 runs (94 atoms): 94 to 155 s each on 16 vCPUs (AMD EPYC).", "rev-vdW-DF2 single point on a slab in our DFT code, with a search for lower electronic states, 4 runs (94 to 97 atoms): 39 to 1,028 s each on 16 vCPUs (AMD EPYC, Intel Xeon).", "a search for a fragment's poses with the learned potential PET-MAD (67 atoms): 562 s on 16 vCPUs (AMD EPYC).", "a search for a step's saddles with the learned potential PET-MAD, 2 runs (67 to 97 atoms): 341 to 1,355 s each on 16 vCPUs (AMD EPYC, Intel Xeon).", "a search for a fragment's poses among spectators with the learned potential PET-MAD (97 atoms): 618 s on 16 vCPUs (Intel Xeon).", "rev-vdW-DF2 search for a saddle and its ends in our DFT code, with the learned potential PET-MAD choosing the steps (97 atoms): 2,003 s on 16 vCPUs (Intel Xeon).", "r²SCAN+rVV10 single point on a slab in our DFT code, with a search for lower electronic states, 2 runs (94 to 97 atoms): 219 to 462 s each on 16 vCPUs (Intel Xeon).", "optB88-vdW single point on a slab in our DFT code, with a search for lower electronic states, 2 runs (94 to 97 atoms): 66 to 88 s each on 16 vCPUs (Intel Xeon).", "RPBE single point on a slab in our DFT code, with a search for lower electronic states, 2 runs (94 to 97 atoms): 52 to 120 s each on 16 vCPUs (Intel Xeon).", "rev-vdW-DF2 force constants of an adsorbate by finite differences in our DFT code (97 atoms): 505 s on 16 vCPUs (Intel Xeon)."]}